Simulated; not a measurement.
{"step": "CHCHCCH* → C2H2* + CHC*", "face": "NiAl(100)", "about": "Part of a network of reactions for the thermal atomic layer deposition of NiAl on itself. The slab was cut from the crystal at rev-vdW-DF2's lattice (a = 2.881 Å), and is 8.6 Å thick, with its lowest 57% of atoms held and Al outermost. In rev-vdW-DF2 its surface energy is 26% above that of the lowest face that was tried, (110), at chemical potentials midway between those of the film's equilibria with its two neighbouring solids. In rev-vdW-DF2's tests of this slab with Cl, CO and an adatom, a finer k-mesh than the energies' moved an energy of adsorption by up to 0.02 eV (1.4%), a wider cell (where the site was the same) by 0.007 eV (0.4%), and more held layers by 0.03 eV (1.9%), where the percentages are of those energies' mean size.", "method": "Plane-wave PAW DFT in our DFT code. rev-vdW-DF2 made the structures and vibrations, from starts that learned potentials proposed, and r²SCAN+rVV10, optB88-vdW and RPBE are single points on those structures. optB88-vdW is close kin to rev-vdW-DF2, so their agreement shows little, and RPBE has no dispersion, so it binds large fragments too weakly. A star marks what is adsorbed. Each fragment is alone in its cell on a clean face, where a film that grows is crowded and rough. Energies are electronic, with no zero-point energy unless they say so. The slab is Al48Ni36, with its lowest 48 atoms held, in a cell of 1.00 nm² by 25 Å, with a dipole correction. Its k-mesh is 2×2 shifted for structures and 3×3 shifted for energies, which are extrapolated from a Gaussian smearing of 0.2 eV. Each energy had a search for lower electronic states. rev-vdW-DF2's also tested for a magnet, and the other methods have spin only where it found one. Wavenumbers are with the slab held still, so by the reduced mass the stretch of a bond to one of its atoms is too low, by up to about half where that atom is much the lighter. Reactants and products are each at their lowest found, and apart, from runs that aren't among those timed here. Atoms count as bonded within 1.22 times the sum of their covalent radii plus 0.1 Å, and hollows of different stacking aren't told apart.", "search": "The learned potential PET-MAD began 18 scans and 40 guesses with the bonds half made, and refined the lowest, which it also tried at 24 other places. Another learned potential climbed from 32 copies of the lowest tops. DFT tried 2 of the lowest paths, and a lower one may exist. Moves between sites and conformers are taken to be faster than the step. One calculator jumped between all these structures, which is the likely cause of any warning on its trajectory's energy.", "known_errors": ["Against 15 barriers of small molecules on Ru, Rh, Ir and NiAl, derived from measurements (three are those of functionals that match molecular beams, one of them RPBE), the mean absolute error was 0.41 eV (46% of the mean size) in rev-vdW-DF2, 0.50 (55%) in r²SCAN+rVV10, 0.35 (39%) in optB88-vdW and 0.16 (18%) in RPBE. On average rev-vdW-DF2 put the 7 from the gas 0.56 eV (77%) too low, the 5 splittings on the surface 0.29 eV (31%) too low and the 3 recombinations 0.28 eV (22%) too high. In rev-vdW-DF2, 29 differences between them of over 0.2 eV (0.87 on average) were 58% off, and 86% had the right sign. So rev-vdW-DF2 missed our pass mark (0.2 eV and 25%, with differences under 50% off and 85% right in sign). RPBE met it. Trends between faces are barely tested. No measured case had a halogen, a precursor or a large ligand, or was on Mo or a silicide.", "A random 162 steps were searched again on PET-MAD alone, about three times as hard and from another seed. In rev-vdW-DF2 its top was over 0.1 eV lower (about 14% of a typical barrier) in 24, and that much higher in 11. Only 10 of the lower ones were converged saddles that lead to the products, and those were at most 0.5 eV lower.", "As a test of the program alone, VASP made r²SCAN+rVV10 single points on the same structures for 1099 steps of smaller fragments without spin. Its barriers differed from our DFT code's by a mean 0.004 eV (0.6% of their mean size), and by at most 0.03."], "outcome": "The top is a saddle that was converged on DFT's forces, with a negative curvature along its mode. DFT relaxations from its two sides gave the structures before and after it. Those could stop at 0.05 eV/Å, so either may be a shelf and no true minimum.", "top_above_the_reactants_eV": {"rev-vdW-DF2": 1.64, "r²SCAN+rVV10": 1.63, "optB88-vdW": 1.65, "RPBE": 1.76, "range": "0.13 eV, 8% of their mean size (0.02 eV without RPBE)"}, "reaction_energy_eV": {"rev-vdW-DF2": 0.16, "r²SCAN+rVV10": 0.16, "optB88-vdW": 0.12, "RPBE": 0.27, "range": "0.15 eV, 85% of their mean size (0.04 eV without RPBE)", "signs": "agree"}, "rates": {"about": "By transition-state theory, at kT/h over the highest in free energy of the top and the two sides, with no tunnelling, diffusion or count of equivalent paths. Where two fragments meet, a constant is per site, and is to be multiplied by both coverages. The adsorbate's atoms vibrate harmonically on a rigid slab, with imaginary modes and those under 50 cm⁻¹ raised to that, which understates the entropy of what is loosely bound.", "°C": [200, 300, 400], "forward": {"rev-vdW-DF2_zero_point_change_to_the_top_eV": -0.08, "rev-vdW-DF2_prefactor_over_the_top_at_300_°C_per_s": "1.2e+13", "log10_rate_constant_per_s": {"rev-vdW-DF2": [-3.6, -0.6, 1.5], "r²SCAN+rVV10": [-3.5, -0.5, 1.6], "optB88-vdW": [-3.7, -0.7, 1.4], "RPBE": [-4.8, -1.6, 0.6], "range": [1.3, 1.1, 1.0], "range_without_RPBE": [0.2, 0.2, 0.2]}}, "backward": {"rev-vdW-DF2_zero_point_change_to_the_top_eV": 0.0, "rev-vdW-DF2_prefactor_over_the_top_at_300_°C_per_s": "1.0e+13", "log10_rate_constant_per_s": {"rev-vdW-DF2": [-2.8, 0.0, 2.0], "r²SCAN+rVV10": [-2.7, 0.1, 2.0], "optB88-vdW": [-3.4, -0.5, 1.5], "RPBE": [-2.8, 0.0, 1.9], "range": [0.7, 0.6, 0.5], "range_without_RPBE": [0.7, 0.6, 0.5]}}}, "in_rev-vdW-DF2": {"apart": {"CHCHCCH*": "C to 2 Al (×3); C to 1 Al", "C2H2*": "C to 2 Al (×2)", "CHC*": "C to 4 Al and 1 Ni; C to 2 Al"}, "along_the_path": {"before": {"eV_against_the_top_on_the_structures_mesh": -1.62, "parting_C3–C4_Å": 1.41, "bonded": "C to 2 Al (×3); C to 1 Al"}, "top": {"eV_against_the_top_on_the_structures_mesh": 0.0, "parting_C3–C4_Å": 2.07, "bonded": "C to 2 Al (×2); C to 3 Al and 1 Ni; C to 1 Al"}, "after": {"eV_against_the_top_on_the_structures_mesh": -0.7, "parting_C3–C4_Å": 3.21, "bonded": "C to 2 Al (×3); C to 4 Al and 1 Ni"}}, "at_the_top": {"bonds_to_the_slab_Å": {"C1–Al(s)": [2.03, 2.1], "C3–Al(s)": [1.91, 2.23, 2.37], "C3–Ni(s)": [2.28], "C4–Al(s)": [2.0], "C6–Al(s)": [2.08, 2.1]}, "own_bonds_Å": {"C1–H2": 1.1, "C1–C3": 1.44, "C4–H5": 1.1, "C4–C6": 1.46, "C6–H7": 1.1}, "bader_charge_e": -3.9, "bader_charges_e": {"C1": -1.08, "H2": 0.03, "C3": -1.16, "C4": -0.61, "H5": 0.04, "C6": -1.14, "H7": 0.01}, "work_function_eV": {"clean": 4.22, "with_it": 4.11}, "d_band_centre_of_the_bonded_atoms_when_clean_eV": -1.98, "largest_move_of_a_slab_atom_Å": 0.27, "wavenumbers_cm-1": "386i 192 270 283 339 358 403 462 509 536 696 708 847 1000 1031 1061 1128 1184 2930 2967 2984", "structure_Å": "C1 0.00 0.00 1.46; H2 0.05 -0.15 2.55; C3 -1.21 0.45 0.83; C4 -2.16 2.13 1.57; H5 -1.70 2.13 2.57; C6 -3.58 2.42 1.51; H7 -4.05 2.57 2.50; Al(s) -0.22 -1.56 0.07; Al(s) 1.37 0.74 0.15; Ni(s) -0.72 0.46 -1.40; Al(s) -2.79 -0.09 -0.11; Al(s) -1.08 2.47 -0.08; Al(s) -3.48 3.94 0.07; Al(s) -4.91 1.69 0.08"}}, "run_times": ["a search for a fragment's poses with the learned potential PET-MAD (91 atoms): 479 s on 16 vCPUs (AMD EPYC).", "a search for a step's saddles with the learned potential PET-MAD (91 atoms): 1,025 s on 16 vCPUs (AMD EPYC).", "rev-vdW-DF2 search for a saddle and its ends in our DFT code, with the learned potential PET-MAD choosing the steps (91 atoms): 345 s on 16 vCPUs (AMD EPYC).", "rev-vdW-DF2 relaxation of a slab in our DFT code (84 atoms): 53 s on 16 vCPUs (Intel Xeon).", "rev-vdW-DF2 single point on a slab in our DFT code, with a search for lower electronic states, 3 runs (84 to 91 atoms): 25 to 516 s each on 16 vCPUs (AMD EPYC, Intel Xeon).", "r²SCAN+rVV10 single point on a slab in our DFT code, with a search for lower electronic states, 2 runs (84 to 91 atoms): 214 to 354 s each on 16 vCPUs (Intel Xeon).", "optB88-vdW single point on a slab in our DFT code, with a search for lower electronic states, 2 runs (84 to 91 atoms): 37 to 71 s each on 16 vCPUs (AMD EPYC, Intel Xeon).", "RPBE single point on a slab in our DFT code, with a search for lower electronic states, 2 runs (84 to 91 atoms): 35 to 58 s each on 16 vCPUs (AMD EPYC, Intel Xeon).", "searches for saddles and their ends with a learned potential, and not DFT (91 atoms): 15 s on one shared H100.", "rev-vdW-DF2 force constants of an adsorbate by finite differences in our DFT code, 2 runs (91 atoms): 311 to 623 s each on 16 vCPUs (Intel Xeon)."]}